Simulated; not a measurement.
{"formula": "BaInGe2S6", "space_group": "C2/c", "property": "plasma frequency and Fermi velocity", "method": {"name": "r²SCAN+rVV10", "program": "The DFT code and BoltzTraP2 26.3.1", "known_error": "In our tests on 28 metals, its plasma frequencies missed the measured ones by 13% in the median and were mostly too high, most of all in the magnets Fe and FeSn, at 1.7 and 2.6 times the measured."}, "notes": ["BoltzTraP2 interpolated the bands from 336 irreducible k-points. The sums over the Fermi surface are at 300 K, without spin–orbit coupling. The plasma frequency is Drude's, unscreened. All electrons are taken to have one mean free path λ, which isn't calculated. Correlations that make electrons heavier are left out."], "caution": "Some of these results are doubtful; see the notes after them.", "structure": {"cell": {"a": 12.313, "b": 11.457, "c": 7.317, "beta": 108.5}, "sites": [["Ba", "4e", 0, 0.1835, 0.25], ["In", "4e", 0, 0.6031, 0.25], ["Ge", "8f", 0.2048, 0.0944, 0.7709], ["S", "8f", 0.1035, 0.4167, 0.1306], ["S", "8f", 0.1358, 0.0265, 0.0079], ["S", "8f", 0.1572, 0.2785, 0.6692]], "relaxed_in": "r²SCAN+rVV10", "starting_structure": "a calculated one from the Alexandria database"}, "values": {"plasma_frequency_eV": 2.19, "rms_fermi_velocity_1e5_m_per_s": 5.75, "resistivity_times_mean_free_path_1e-16_ohm_m2": 60.6, "lowest_plasma_frequency_eV": 0.59, "highest_plasma_frequency_eV": 3.69, "resistivity_times_mean_free_path_along_best_axis_1e-16_ohm_m2": 21.8, "resistivity_times_mean_free_path_along_worst_axis_1e-16_ohm_m2": 580}, "ground_state": {"method": "r²SCAN+rVV10", "program": "dft", "energy_above_hull_meV_per_atom": 98, "magnetic_order": "none"}, "notes_on_the_results": {"notes": ["The plasma frequency is 3.69 eV along c, 0.67 along b and 0.59 normal to the bc plane, with a root mean square of 2.19. On their own k-mesh, these sums have 0.14 states per eV and atom at the Fermi level.", "The resistivity times λ is 21.8 × 10⁻¹⁶ Ω m² along c, 510 along b and 580 normal to the bc plane, with a harmonic mean of 60.6.", "Its free electrons move almost only along one direction. Such a metal often opens a gap by a Peierls distortion, which needs a larger cell or less symmetry than the relaxation allows."]}, "run_times": {"this_property": ["r²SCAN+rVV10 single point with band energies, 5 runs (20 atoms, 96 k-points): from 31 s (bands at 51 k-points) to 50 s (bands at 320 k-points) on 16 vCPUs (AMD EPYC), summing to 3.3 min.", "BoltzTraP2, band interpolation and Boltzmann transport, 3 runs (20 atoms, 3 bands): from 2 s (51 irreducible k-points) to 2 s (336 irreducible k-points) on 4 vCPUs (Intel Xeon), summing to 6 s.", "Together these used 53 vCPU-minutes."]}}